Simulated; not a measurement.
{"formula": "SnF2", "space_group": "P-3m1", "property": "spin–orbit splittings at the band edges", "method": {"name": "r²SCAN with spin–orbit coupling", "program": "dft", "known_error": "In our tests on 11 semiconductors with no atom heavier than tellurium, r²SCAN's split-off energies were typically 5% under the measured ones (in Carrier and Wei, arXiv:cond-mat/0403409), while its gaps are usually too narrow, and its spin splittings have had only one test against measurement (Sakano et al., arXiv:1205.3005)."}, "notes": ["The bands, and so the gap, were made self-consistent with spin–orbit coupling, with no atom moved.", "The crystal has an inversion, which with time reversal keeps every level twofold, so no band's spins are split.", "The remaining notes are on the crystal's structure and ground state.", "The gap of a halide in r²SCAN+rVV10 is typically 25 to 35% too narrow, by our tests."], "values": {"r²SCAN_gap_without_the_coupling_eV": 3.41, "r²SCAN_gap_with_the_coupling_eV": 3.38, "valence_top_at": "Γ", "conduction_bottom_at": "L", "valence_spin_splitting_meV": 0, "valence_spin_splitting_coefficient_α_eV_Å": 0, "conduction_spin_splitting_meV": 0, "conduction_spin_splitting_coefficient_α_eV_Å": 0}, "structure": {"cell": {"a": 6.397, "c": 4.449}, "sites": [["Sn", "1a", 0, 0, 0], ["Sn", "2d", "1/3", "2/3", 0.4375], ["F", "6i", 0.1864, 0.8136, 0.7298]], "relaxed_in": "r²SCAN+rVV10", "starting_structure": "a calculated one from the Alexandria database"}, "ground_state": {"method": "r²SCAN+rVV10", "program": "dft", "energy_above_hull_meV_per_atom": 111, "magnetic_order": "none"}, "notes_on_the_results": {"notes": ["Without the coupling, neither edge is a threefold level that lies clear of the other bands, so no split-off energy is given.", "The remaining notes are on the crystal's structure and ground state.", "The crystal lies 111 meV per atom above another structure of this formula, one from our own calculations in space group Pbcn.", "Another structure of this formula, a measured one (COD 1523455) in space group C2/c, lies 106 meV per atom below the crystal."]}, "run_times": {"this_property": ["r²SCAN single point, 2 runs (9 atoms): 3 s (60 k-points) and 4 s (252 k-points) on 4 vCPUs (AMD EPYC).", "r²SCAN single point with band energies, 3 runs (9 atoms, 60 k-points): from 5 s (bands at 50 k-points) to 6 s (bands at 45 k-points) on 4 vCPUs (AMD EPYC), summing to 17 s.", "r²SCAN+SOC single point with band energies (9 atoms, 60 k-points, with a search for the band edges over many further k-points): 4 s on 16 vCPUs (AMD EPYC).", "Together these used 2.7 vCPU-minutes."]}}